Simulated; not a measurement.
{"formula": "Lu2CdSe4", "space_group": "Fd-3m", "property": "effective masses", "method": {"name": "r²SCAN+rVV10 without spin–orbit coupling or phonons, as the bare bands' conductivity masses, averaged over each edge's carriers at 300 K", "program": "The DFT code and BoltzTraP2 26.3.1", "known_error": "In our tests against HSE06 with spin–orbit coupling, r²SCAN's mean masses were 8% off for the electrons of 12 semiconductors and 13% off for the holes of nine, which were mostly too light."}, "notes": ["The distance to the next band is the least at one k-point, among the states within 0.1 eV of the edge.", "Spin–orbit coupling splits a degenerate valence top, and in our tests on nine cubic crystals made the holes' density-of-states mass 1.8 times lighter."], "caution": "The crystal's structure or ground state is in some doubt; see the notes after the results.", "values": {"electron_mass_mₑ": 0.21, "electron_density_of_states_mass_mₑ": 0.2, "effective_density_of_conduction_states_at_300_K_per_cm3": 2.2e+18, "conduction_bottom_at": "Γ", "distance_to_the_next_conduction_band_eV": 1.26, "hole_mass_mₑ": 0.78, "hole_density_of_states_mass_mₑ": 1.9, "effective_density_of_valence_states_at_300_K_per_cm3": 6.6e+19, "valence_top_at": "Γ", "distance_to_the_next_valence_band_eV": 0.0}, "structure": {"origin_choice": 2, "cell": {"a": 11.498}, "sites": [["Lu", "16c", 0, 0, 0], ["Cd", "8b", 0.375, 0.375, 0.375], ["Se", "32e", 0.2426, 0.2426, 0.2426]], "relaxed_in": "r²SCAN+rVV10", "starting_structure": "a calculated one from the Materials Project"}, "ground_state": {"method": "r²SCAN+rVV10", "program": "dft", "energy_above_hull_meV_per_atom": 0, "magnetic_order": "none"}, "notes_on_the_results": {"notes": ["Three bands meet at the valence top.", "The remaining notes are on the crystal's structure and ground state.", "At its size, the gap in r²SCAN+rVV10 is typically 20 to 40% too narrow, by our tests, and can be under half the real one."]}, "run_times": {"this_property": ["r²SCAN+rVV10 single point with band energies (14 atoms, 3×3×3 k-mesh, bands at 10 k-points): 13 s on 4 vCPUs (AMD EPYC).", "r²SCAN+rVV10 single point with band energies, 5 runs (14 atoms, 3×3×3 k-mesh): from 12 s (bands at 53 k-points) to 28 s (bands at 320 k-points) on 16 vCPUs (AMD EPYC), summing to 94 s.", "BoltzTraP2, band interpolation and Boltzmann transport (14 atoms, 4 bands, 190 irreducible k-points): 5 s on 4 vCPUs (Intel Xeon).", "Together these used 26 vCPU-minutes."]}}